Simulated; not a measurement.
{"formula": "V2OF5", "space_group": "P1", "property": "electric field gradients and quadrupole couplings", "method": {"name": "r²SCAN+U (U = 1 eV on V)", "program": "dft", "known_error": "In our tests on 74 crystals, none a known magnet or with a U, 83 quadrupole couplings lay typically 10% from the measured ones, but small ones can be far off, and in four salts with nearly degenerate d orbitals Fe's Mössbauer splittings were mostly 1.6 to 3 times too large."}, "notes": ["The gradients are for atoms at rest. Vzz is the tensor's principal value of largest size. A coupling is the size of eQVzz/h, for the isotope's tabulated quadrupole moment Q (Stone, IAEA, INDC(NDS)-0833, 2021). A site's number counts its element's sites in the structure's order.", "The gradients are those of the magnetic state, whose order, uneven filling of the orbitals or slight distortion can give a site a gradient or an asymmetry that the structure's symmetry forbids. Where it makes a site's atoms differ, the largest is given. An NQR line leaves out the hyperfine field of that order, which would split it.", "The remaining notes are on the crystal's structure and ground state.", "In our tests on five chlorides and bromides, the gap in r²SCAN with a U was up to 1.5 eV too narrow. We have tested no fluoride, whose gap may be several eV too narrow.", "r²SCAN+U can choose the wrong magnetic order, or give one to a crystal that really has none."], "caution": "Some of these results are doubtful; see the notes after them.", "values": {"sites": {"V1": {"Vzz_1e21_V_per_m2": -8.03, "asymmetry": 0.76, "Vzz_axis": "at 33° to its shortest bond (to O)", "isotope": "51V", "quadrupole_coupling_size_MHz": 10.1, "highest_NQR_line_MHz": 2.03}, "V2": {"Vzz_1e21_V_per_m2": -10.9, "asymmetry": 0.08, "Vzz_axis": "along its bonds to F and O", "isotope": "51V", "quadrupole_coupling_size_MHz": 13.7, "highest_NQR_line_MHz": 2.93}, "V3": {"Vzz_1e21_V_per_m2": -1.0, "asymmetry": 0.99, "isotope": "51V", "quadrupole_coupling_size_MHz": 1.26, "highest_NQR_line_MHz": 0.242}, "V4": {"Vzz_1e21_V_per_m2": 1.88, "asymmetry": 0.73, "Vzz_axis": "towards a neighbouring O", "isotope": "51V", "quadrupole_coupling_size_MHz": 2.36, "highest_NQR_line_MHz": 0.478}, "V5": {"Vzz_1e21_V_per_m2": -0.8, "asymmetry": 0.92, "Vzz_axis": "at 65° to its shortest bond (to O)", "isotope": "51V", "quadrupole_coupling_size_MHz": 1.01, "highest_NQR_line_MHz": 0.197}, "V6": {"Vzz_1e21_V_per_m2": -10.3, "asymmetry": 0.04, "Vzz_axis": "at 72° to its shortest bond (to F)", "isotope": "51V", "quadrupole_coupling_size_MHz": 13.0, "highest_NQR_line_MHz": 2.78}, "O1": {"Vzz_1e21_V_per_m2": 0.72, "asymmetry": 0.55, "isotope": "17O", "quadrupole_coupling_size_MHz": 0.448, "highest_NQR_line_MHz": 0.127}, "O2": {"Vzz_1e21_V_per_m2": -0.78, "asymmetry": 0.61, "isotope": "17O", "quadrupole_coupling_size_MHz": 0.483, "highest_NQR_line_MHz": 0.136}, "O3": {"Vzz_1e21_V_per_m2": 0.55, "asymmetry": 0.65, "isotope": "17O", "quadrupole_coupling_size_MHz": 0.338, "highest_NQR_line_MHz": 0.095}, "F1": {"Vzz_1e21_V_per_m2": 11.4, "asymmetry": 0.27}, "F2": {"Vzz_1e21_V_per_m2": 10.4, "asymmetry": 0.27}, "F3": {"Vzz_1e21_V_per_m2": 9.47, "asymmetry": 0.28}, "F4": {"Vzz_1e21_V_per_m2": 11.7, "asymmetry": 0.24}, "F5": {"Vzz_1e21_V_per_m2": 10.1, "asymmetry": 0.16}, "F6": {"Vzz_1e21_V_per_m2": 11.9, "asymmetry": 0.19}, "F7": {"Vzz_1e21_V_per_m2": 10.9, "asymmetry": 0.05}, "F8": {"Vzz_1e21_V_per_m2": 10.9, "asymmetry": 0.13}, "F9": {"Vzz_1e21_V_per_m2": 10.5, "asymmetry": 0.34}, "F10": {"Vzz_1e21_V_per_m2": 10.8, "asymmetry": 0.08}, "F11": {"Vzz_1e21_V_per_m2": 10.6, "asymmetry": 0.2}, "F12": {"Vzz_1e21_V_per_m2": 10.0, "asymmetry": 0.06}, "F13": {"Vzz_1e21_V_per_m2": 11.0, "asymmetry": 0.15}, "F14": {"Vzz_1e21_V_per_m2": 10.3, "asymmetry": 0.19}, "F15": {"Vzz_1e21_V_per_m2": 10.9, "asymmetry": 0.04}}}, "structure": {"cell": {"a": 5.323, "b": 7.401, "c": 8.789, "alpha": 113.54, "beta": 106.06, "gamma": 93.08}, "sites": [["V", "1a", 0, 0, 0], ["V", "1a", 0.0102, 0.5023, 0.0043], ["V", "1a", 0.3167, 0.8489, 0.685], ["V", "1a", 0.3606, 0.3374, 0.6613], ["V", "1a", 0.639, 0.6677, 0.3219], ["V", "1a", 0.6675, 0.1733, 0.3426], ["O", "1a", 0.2179, 0.9696, 0.8549], ["O", "1a", 0.3748, 0.6216, 0.1526], ["O", "1a", 0.555, 0.3141, 0.5413], ["F", "1a", 0.0333, 0.2933, 0.4728], ["F", "1a", 0.0395, 0.2881, 0.0753], ["F", "1a", 0.1056, 0.3535, 0.8024], ["F", "1a", 0.2858, 0.0503, 0.5967], ["F", "1a", 0.2992, 0.0458, 0.2027], ["F", "1a", 0.374, 0.6226, 0.7447], ["F", "1a", 0.4488, 0.6937, 0.4855], ["F", "1a", 0.6314, 0.3825, 0.2677], ["F", "1a", 0.6273, 0.3793, 0.8752], ["F", "1a", 0.695, 0.9621, 0.8036], ["F", "1a", 0.7093, 0.9579, 0.4122], ["F", "1a", 0.7615, 0.0125, 0.1337], ["F", "1a", 0.9028, 0.6543, 0.2038], ["F", "1a", 0.9567, 0.7121, 0.9312], ["F", "1a", 0.9677, 0.7092, 0.5239]], "relaxed_in": "r²SCAN+U (U = 1 eV on V)", "starting_structure": "a calculated one from the Materials Project"}, "ground_state": {"method": "r²SCAN+U", "program": "dft", "energy_above_hull_meV_per_atom": 0, "magnetic_order": "antiferromagnetic"}, "notes_on_the_results": {"notes": ["By Löwdin's projections, V1's d orbitals hold 3.06 electrons, and dxy + dx²−y² − (dxz + dyz)/2 − dz² is −0.47, with z along the axis of Vzz; V2's d orbitals hold 3.06 electrons, and dxy + dx²−y² − (dxz + dyz)/2 − dz² is −0.74, with z along the axis of Vzz; V6's d orbitals hold 3.06 electrons, and dxy + dx²−y² − (dxz + dyz)/2 − dz² is −0.64, with z along the axis of Vzz. These counts move charge from anions to cations, so they compare only between sites with like neighbours, and to about 0.03 electron. A positive imbalance makes Vzz more positive, but uneven p orbitals, which aren't counted, often outweigh it.", "Where the asymmetry is near 1, Vzz's sign and axis say little.", "The remaining notes are on the crystal's structure and ground state.", "The electrons with a U may settle in several states, and this is the lowest that a search found in this cell."]}, "run_times": {"this_property": ["r²SCAN+U single point with electric field gradients (48 atoms, 120 k-points, spin-polarised): 23 min on 16 vCPUs (AMD EPYC).", "r²SCAN+U single point (48 atoms, 120 k-points, spin-polarised): 19 min on 16 vCPUs (AMD EPYC).", "Together these used 11 vCPU-hours."]}}